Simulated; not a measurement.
{"formula": "Ce2C3", "space_group": "I-43d", "property": "orbital make-up of the electronic states", "method": {"name": "r²SCAN, with Löwdin's projections of the states", "program": "our DFT code", "known_error": "In our tests on 61 crystals, our DFT code and VASP agreed within 0.05 eV on a centre and 1 point on a share nine times in ten, but another choice of orbitals often changes a share by 10 to 60% of itself, and typically moves a centre by 0.1 eV, or by 0.3 for an early metal's d and 0.7 for a metal's p."}, "notes": ["Our DFT code projects the states on free atoms' orbitals, made orthogonal by Löwdin's method, and our own script averages over energy, so counts and shares are approximate.", "A shell's centre is the mean energy of the middle 80% of its filled states, over all its element's atoms, and its marks are the means around their 10% and 90% points. Its count includes its share of the bonds, so a formally empty shell has one too.", "Energies are from the Fermi level, and states are counted down to −12 eV, or −17 for Ce 5d and C 2p. A shell may have gaps between its marks, so its centre is a mean and needn't be a level. Weight in a distant band can pull a mark far out, and the centre too.", "Densities of states are of both spins, and are converged to about 5%, except beside narrow peaks and in dips. Those at the Fermi level are averaged over about 0.1 eV, so beside a steep edge they take in its tail.", "The rest of the states lies in shells that aren't named, such as most elements' outer s, or in no orbital, as between the atoms. Most metals' empty p shells aren't projected on, so their neighbours' counts and shares take in part of that weight.", "The d shell of Ce is wide enough to take in part of the neighbours' states, so its weight in the filled states and at the Fermi level can be too high.", "These states are calculated without spin–orbit coupling, which would split Ce 4f.", "The remaining notes are on the crystal's structure and ground state.", "r²SCAN leaves the 4f electron of trivalent Ce at the Fermi level, which can make an insulator a metal. A partly filled 4f shell has several states in r²SCAN, and a calculation can end in one that is up to 0.1 eV per atom above the lowest."], "caution": "The crystal's structure or ground state is in some doubt; see the notes after the results.", "structure": {"cell": {"a": 8.402}, "sites": [["Ce", "16c", 0.0486, 0.0486, 0.0486], ["C", "24d", 0.2936, 0, 0.25]], "relaxed_in": "r²SCAN", "starting_structure": "a calculated one from the Materials Project"}, "values": {"filled_shells": {"Ce 5d": {"electrons_per_atom": 2.1, "centre_eV": -3.04, "lower_mark_eV": -8.5, "upper_mark_eV": -0.3}, "Ce 4f": {"electrons_per_atom": 1.0, "centre_eV": -0.63, "lower_mark_eV": -3.5, "upper_mark_eV": -0.1}, "C 2p": {"electrons_per_atom": 2.9, "centre_eV": -3.95, "lower_mark_eV": -8.6, "upper_mark_eV": -1.0}}, "states_at_the_fermi_level_per_eV_per_atom": 0.7, "mean_states_per_eV_per_atom_in_ranges_from_the_fermi_level": {"−1.5 to 0 eV": 0.67, "−0.3 to 0 eV": 0.9, "0 to 0.3 eV": 0.9, "0 to 1.5 eV": 3.45}, "shares_at_the_fermi_level_percent": {"Ce 4f": 59, "Ce 5d": 20, "C 2p": 18, "the rest": 3}, "states_at_the_fermi_level_per_eV_per_atom_of_its_element": {"Ce 5d": 0.35, "Ce 4f": 1.03, "C 2p": 0.21}}, "ground_state": {"method": "r²SCAN", "program": "our DFT code", "energy_above_hull_meV_per_atom": 0, "magnetic_order": "none"}, "notes_on_the_results": {"notes": ["Within 1.5 eV of the Fermi level the density of states, per eV and atom and averaged over about 0.1 eV, is highest (8.22) at +0.85 eV. It stays above half of that from +0.58 to +1.13 eV. Unaveraged, it is under 0.002, as in a gap or a very light band, from about −2.87 to −1.32 eV.", "The remaining notes are on the crystal's structure and ground state.", "One compound that might be among its lowest competing phases, Ce₄C₇ (structure by analogy, space group P2_1/c, with 44 atoms in its primitive cell), went uncalculated, so the energy above the hull may be too low."]}, "run_times": {"this_property": ["Our DFT code, r²SCAN single point with density of states (20 atoms, 6×6×6 k-mesh, 11×11×11 k-mesh for the density of states): 31 s on 16 vCPUs (AMD EPYC)."]}}